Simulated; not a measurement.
{"series": "Core levels after adsorption of the compounds MBr4 on bare TiN(100)", "what_changes": "the central atom M", "about": "These values are gathered from the members' own records, and the series may have further members that aren't given here. A pair of members is compared in the methods that have both. The methods disagree on it if two put it in opposite orders, each by more than any stated margin, and it's otherwise too close to tell if one is within that margin. Signs are counted likewise. A percentage is null where the mean size is within the margin. Agreement between methods doesn't show that they're right.", "quantities": [{"quantity": "shift of the named atom's line from the free molecule's, in eV", "methods_and_checks": ["Plane-wave PAW DFT in VASP 6.6.1, as the difference of total energies with and without a core hole, corrected on a surface for the hole's periodic images. Each functional takes the same structure, which r²SCAN+rVV10 in our DFT code relaxed, mostly from a learned potential's proposal. Each element's binding energies are tied to one measured line, so the functionals' agreement on their size shows little, and it's their changes between members that test them. The runs have a frozen core, and on our test molecules r²SCAN's 2p shifts of Al, Si, P and S were on average 6 to 7% larger than all-electron PySCF's, by up to 0.6 eV, and some metals' were off by as large a share or more. A small shift whose initial- and final-state parts nearly cancel can be off by a larger one. A member with unlike atoms of an element gives the sort that its note names. Unless the quantity names an element, that atom can be of another element from one member to the next, as the one that binds comes first. Outside metals each face has its own zero, its vacuum level, so a change of binding energy between faces includes that of their potentials, and spectra wouldn't show it as it stands. Members can differ in their site and coverage, and their own records have the known errors."], "members": [{"member": "SiBr4", "note": "2p3/2 of Si in SiBr4, bonded to 4 Br, and to N of the surface; counted from free SiBr4's Si bonded to 4 Br; its own record has a doubt; its sort is unchecked against measurements", "r²SCAN": -6.11, "RPBE": -5.87, "PBEsol": -5.64}, {"member": "TiBr4", "note": "2p3/2 of Ti in TiBr4, bonded to 4 Br, and to N of the surface; counted from free TiBr4's Ti bonded to 4 Br; its own record has a doubt; its sort is unchecked against measurements. The runs have no spin, and for such a Ti cases with and without spin compare poorly.", "RPBE": -6.4, "PBEsol": -6.13}, {"member": "HfBr4", "note": "4f7/2 of Hf in HfBr4, bonded to 4 Br, and to N of the surface; counted from free HfBr4's Hf bonded to 4 Br; its sort is unchecked against measurements", "r²SCAN": -5.22, "RPBE": -5.1, "PBEsol": -4.91}]}, {"quantity": "Br 3d5/2 binding energy from the Fermi level, in eV", "methods_and_checks": ["Plane-wave PAW DFT in VASP 6.6.1, as the difference of total energies with and without a core hole, corrected on a surface for the hole's periodic images. Each functional takes the same structure, which r²SCAN+rVV10 in our DFT code relaxed, mostly from a learned potential's proposal. Each element's binding energies are tied to one measured line, so the functionals' agreement on their size shows little, and it's their changes between members that test them. The runs have a frozen core, and on our test molecules r²SCAN's 2p shifts of Al, Si, P and S were on average 6 to 7% larger than all-electron PySCF's, by up to 0.6 eV, and some metals' were off by as large a share or more. A small shift whose initial- and final-state parts nearly cancel can be off by a larger one. A member with unlike atoms of an element gives the sort that its note names. Unless the quantity names an element, that atom can be of another element from one member to the next, as the one that binds comes first. Outside metals each face has its own zero, its vacuum level, so a change of binding energy between faces includes that of their potentials, and spectra wouldn't show it as it stands. Members can differ in their site and coverage, and their own records have the known errors."], "members": [{"member": "SiBr4", "note": "3d5/2 of Br in SiBr4, bonded to Si, and to Ti of the surface; its own record has a doubt; its sort is unchecked against measurements", "r²SCAN": 68.68, "RPBE": 68.73, "PBEsol": 68.72}, {"member": "TiBr4", "note": "3d5/2 of Br in TiBr4, bonded to Ti, and to Ti of the surface; its sort is unchecked against measurements", "r²SCAN": 69.46, "RPBE": 69.45, "PBEsol": 69.42}, {"member": "HfBr4", "note": "3d5/2 of Br in HfBr4, bonded to Hf, and to Ti of the surface; its sort is unchecked against measurements", "r²SCAN": 69.93, "RPBE": 69.91, "PBEsol": 69.84}], "agreement": {"margin": 0.1, "all methods": {"on_each_member's_sign": {"agree": 3, "disagree": 0}, "on_each_pair's_order": {"agree": 3, "disagree": 0}}, "RPBE against r²SCAN": {"on_each_member's_sign": {"agree": 3, "disagree": 0}, "on_each_pair's_order": {"agree": 3, "disagree": 0}, "mean_difference": 0.00667, "mean_absolute_difference_as_percent_of_the_mean_size": 0.0, "mean_absolute_difference_in_changes_between_members_as_percent_of_their_mean_size": 5.6}, "PBEsol against r²SCAN": {"on_each_member's_sign": {"agree": 3, "disagree": 0}, "on_each_pair's_order": {"agree": 3, "disagree": 0}, "mean_difference": -0.03, "mean_absolute_difference_as_percent_of_the_mean_size": 0.1, "mean_absolute_difference_in_changes_between_members_as_percent_of_their_mean_size": 10.4}}}, {"quantity": "shift from the substrate's own line, of a surface atom that the species has changed, in eV", "methods_and_checks": ["Plane-wave PAW DFT in VASP 6.6.1, as the difference of total energies with and without a core hole, corrected on a surface for the hole's periodic images. Each functional takes the same structure, which r²SCAN+rVV10 in our DFT code relaxed, mostly from a learned potential's proposal. Each element's binding energies are tied to one measured line, so the functionals' agreement on their size shows little, and it's their changes between members that test them. The runs have a frozen core, and on our test molecules r²SCAN's 2p shifts of Al, Si, P and S were on average 6 to 7% larger than all-electron PySCF's, by up to 0.6 eV, and some metals' were off by as large a share or more. A small shift whose initial- and final-state parts nearly cancel can be off by a larger one. A member with unlike atoms of an element gives the sort that its note names. Unless the quantity names an element, that atom can be of another element from one member to the next, as the one that binds comes first. Outside metals each face has its own zero, its vacuum level, so a change of binding energy between faces includes that of their potentials, and spectra wouldn't show it as it stands. Members can differ in their site and coverage, and their own records have the known errors."], "members": [{"member": "SiBr4", "note": "2p3/2 of surface Ti bonded to 5 N, and to Br of the species; its own record has a doubt; its sort is unchecked against measurements", "r²SCAN": 0.2, "RPBE": 0.15, "PBEsol": 0.15}, {"member": "TiBr4", "note": "2p3/2 of surface Ti bonded to 5 N, and to Br of the species; its sort is unchecked against measurements", "r²SCAN": 0.13, "RPBE": 0.1, "PBEsol": 0.1}, {"member": "HfBr4", "note": "2p3/2 of surface Ti bonded to 5 N, and to Br of the species; its sort is unchecked against measurements", "r²SCAN": 0.03, "RPBE": 0.01, "PBEsol": 0.02}], "agreement": {"margin": 0.1, "all methods": {"on_each_member's_sign": {"agree": 1, "disagree": 0, "too_close_to_tell": 2}, "on_each_pair's_order": {"agree": 1, "disagree": 0, "too_close_to_tell": 2}}, "RPBE against r²SCAN": {"on_each_member's_sign": {"agree": 1, "disagree": 0, "too_close_to_tell": 2}, "on_each_pair's_order": {"agree": 1, "disagree": 0, "too_close_to_tell": 2}, "mean_difference": -0.0333, "mean_absolute_difference_as_percent_of_the_mean_size": 27.8, "mean_absolute_difference_in_changes_between_members_as_percent_of_their_mean_size": 17.6}, "PBEsol against r²SCAN": {"on_each_member's_sign": {"agree": 1, "disagree": 0, "too_close_to_tell": 2}, "on_each_pair's_order": {"agree": 1, "disagree": 0, "too_close_to_tell": 2}, "mean_difference": -0.03, "mean_absolute_difference_as_percent_of_the_mean_size": 25.0, "mean_absolute_difference_in_changes_between_members_as_percent_of_their_mean_size": 23.5}}}]}